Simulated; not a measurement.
{"formula": "LaPdPb", "space_group": "P-62m", "property": "electric field gradients and quadrupole couplings", "method": {"name": "r²SCAN", "program": "our DFT code", "known_error": "In our tests on 74 crystals, 83 quadrupole couplings of various elements lay typically 10% from the measured ones, and within 25% four times in five, though small ones can be far off."}, "notes": ["The gradients are for atoms at rest. Vzz is the tensor's principal value of largest size. A coupling is the size of eQVzz/h, for the isotope's tabulated quadrupole moment Q (Stone, IAEA, INDC(NDS)-0833, 2021). A site's number counts its element's sites in the structure's order.", "Spin–orbit coupling is left out, which can move the gradients at and beside Pb. In our tests it moved some heavy elements' by next to nothing, and Bi's in Bi₂Se₃ by over half.", "We haven't compared a gradient at Pb with measurement, so the known error doesn't cover it."], "caution": "Some of these results are doubtful; see the notes after them.", "structure": {"cell": {"a": 7.853, "c": 4.218}, "sites": [["La", "3f", 0.4111, 0, 0], ["Pd", "1a", 0, 0, 0], ["Pd", "2d", "1/3", "2/3", 0.5], ["Pb", "3g", 0.7465, 0, 0.5]], "relaxed_in": "r²SCAN", "starting_structure": "a calculated one from the Materials Project"}, "values": {"sites": {"La": {"Vzz_1e21_V_per_m2": -1.43, "asymmetry": 0.62, "Vzz_axis": "along c", "isotope": "139La", "quadrupole_coupling_size_MHz": 7.11, "highest_NQR_line_MHz": 1.46}, "Pd1": {"Vzz_1e21_V_per_m2": 0.54, "asymmetry": 0.0, "isotope": "105Pd", "quadrupole_coupling_size_MHz": 8.66, "highest_NQR_line_MHz": 2.6}, "Pd2": {"Vzz_1e21_V_per_m2": 13.2, "asymmetry": 0.0, "isotope": "105Pd", "quadrupole_coupling_size_MHz": 210, "highest_NQR_line_MHz": 63.0}, "Pb": {"Vzz_1e21_V_per_m2": 23.7, "asymmetry": 0.07}}}, "ground_state": {"method": "r²SCAN", "program": "our DFT code", "energy_above_hull_meV_per_atom": 0, "magnetic_order": "none"}, "notes_on_the_results": {"notes": ["The gradient at Pd1 and Pd2 is what is left of large parts that cancel. In our repeats of gradients over 0.3 × 10²¹ V/m² that passed our other checks, our DFT code's and VASP's sizes differed by over a quarter at 3 of 36 sites of Pd and 12 of 55 of Pt.", "At Pd1, Pd2 and Pb, a coarser mesh of k-points may change the gradient by up to a quarter, or by 0.04 × 10²¹ V/m² where it is small."]}, "run_times": {"this_property": ["Our DFT code, r²SCAN single point with electric field gradients (9 atoms, 2,299 k-points): 22 s on 16 vCPUs (AMD EPYC).", "Our DFT code, r²SCAN single point with electric field gradients (9 atoms, 960 k-points): 49 s on 4 vCPUs (AMD EPYC).", "Together these used 9.1 vCPU-minutes."]}}